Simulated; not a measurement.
{"formula": "Y8AuIn3", "space_group": "P6_3mc", "property": "Mössbauer parameters", "of": {"nucleus": "197Au"}, "method": {"name": "r²SCAN", "program": "dft", "known_error": "Those of linear gold(I) were 11 to 38% too small, and those of square-planar gold(III) up to 1.9 mm/s off, most of all where the measured one is near zero. These runs use the DFT code's usual PAW data, as the ground state did."}, "notes": ["The hyperfine field rests on the calculated magnetic order, leaves out its orbital and dipolar parts, which can be as large, and isn't given as a value. It has hardly been tested at this nucleus, and may be several times off.", "Spin–orbit coupling is left out, which can move the gradients at and beside Au and In. In our tests it moved some heavy elements' by next to nothing, and Bi's in Bi₂Se₃ by over half.", "The gradients are those of the magnetic state, whose order, uneven filling of the orbitals or slight distortion can give a site a gradient or an asymmetry that the structure's symmetry forbids.", "The line was fitted to shifts from −1.47 to +2.45 mm/s, so one outside that range may be further off.", "The remaining notes are on the crystal's structure and ground state.", "r²SCAN can give a metal moments that are too large, or that the real one lacks, and can choose the wrong order."], "values": {"sites": {"Au": {"isomer_shift_mm_per_s": null, "quadrupole_splitting_mm_per_s": 1.64, "Vzz_1e21_V_per_m2": 15.4, "asymmetry": 0.0, "Vzz_axis": "along c (towards a neighbouring Y)", "contact_hyperfine_field_T": null}}}, "structure": {"cell": {"a": 10.61, "c": 6.925}, "sites": [["Y", "2a", 0, 0, 0], ["Y", "2b", "1/3", "2/3", 0.1225], ["Y", "6c", 0.1717, 0.8283, 0.764], ["Y", "6c", 0.4743, 0.5257, 0.4799], ["Au", "2b", "1/3", "2/3", 0.7137], ["In", "6c", 0.1652, 0.8348, 0.241]], "relaxed_in": "r²SCAN", "starting_structure": "a guess, made by putting other elements into another crystal's structure, and relaxing or resizing it with learned potentials"}, "ground_state": {"method": "r²SCAN", "program": "dft", "energy_above_hull_meV_per_atom": 3, "magnetic_order": "antiferromagnetic"}, "notes_on_the_results": {"notes": ["The parameters are for atoms at rest. Velocities are for the γ ray of 77.3 keV. The splitting has the sign of eQVzz, for the ground level's tabulated quadrupole moment Q of +547 mb (Stone, IAEA, INDC(NDS)-0833, 2021).", "At Au the isomer shift comes out as +6.32 mm/s.", "At Au the calculation gives a contact hyperfine field of size 3.5 T.", "By Löwdin's projections in the DFT code, Au's d orbitals hold 9.48 electrons, and dxy + dx²−y² − (dxz + dyz)/2 − dz² is −0.01, with z along the axis of Vzz. These counts move charge from anions to cations, so they compare only between sites with like neighbours, and to about 0.03 electron. A positive imbalance makes Vzz more positive, but uneven p orbitals, which aren't counted, often outweigh it.", "The isomer shift is against a source in Pt, from the density at the nucleus by a straight line that is fitted to the measured shifts of 12 sites. It misses those by nearly a fifth of their range, so the shift isn't given as a value."]}, "run_times": {"this_property": ["r²SCAN single point with electric field gradients (48 atoms, 80 k-points, spin-polarised): 18 min on 16 vCPUs (Intel Xeon).", "r²SCAN single point with electric field gradients on a coarser k-mesh as a check (48 atoms, 40 k-points, spin-polarised): 10 min on 16 vCPUs (Intel Xeon).", "r²SCAN single point (48 atoms, 126 k-points, spin-polarised): 85 min on 16 vCPUs (Intel Xeon).", "Together these used 30 vCPU-hours."]}}